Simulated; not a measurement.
{"formula": "AgPd(BF4)F2", "space_group": "P1", "property": "Pockels effect", "method": {"name": "r²SCAN perturbation theory for χ⁽²⁾, the Raman tensors, the Born charges and the vibrations at Γ, in a clamped cell at 0 K and at low optical frequency", "program": "The DFT code, with our own scripts for combining those by Veithen, Gonze and Ghosez's formula", "known_error": "In our tests on three crystals whose gaps in r²SCAN are under 1.5 eV, CdSe's r was 0.9 times the measured one, GaAs's 1.4 times, and CuCl's had the wrong sign."}, "notes": ["r is in Voigt's notation, with x along a and y in the plane of a and b. Symmetry gives the entries that aren't listed, and all change sign in the inverted crystal.", "Each largest value is over all polarisations of the light and directions of the field. The field's sense, which isn't given, is the one that makes r positive, and its parts' signs follow that.", "A field E changes the refractive index n by −n³rE/2.", "The electrons' and the ions' parts are given for the six largest entries only.", "The remaining notes are on the crystal's structure and ground state.", "r²SCAN puts Cu's and Ag's filled d levels too high, so such a compound's gap is typically 1 to 2 eV too narrow, and can close."], "caution": "The crystal's structure or ground state is in some doubt; see the notes after the results.", "structure": {"cell": {"a": 4.381, "b": 4.688, "c": 6.905, "alpha": 87.29, "beta": 93.88, "gamma": 62.57}, "sites": [["Ag", "1a", 0, 0, 0], ["Pd", "1a", 0.5216, 0.1862, 0.3674], ["B", "1a", 0.6114, 0.6376, 0.6684], ["F", "1a", 0.2911, 0.8896, 0.6847], ["F", "1a", 0.2825, 0.6218, 0.2553], ["F", "1a", 0.4837, 0.0568, 0.1065], ["F", "1a", 0.5786, 0.3498, 0.6366], ["F", "1a", 0.7556, 0.7083, 0.5055], ["F", "1a", 0.8362, 0.5664, 0.8345]], "relaxed_in": "r²SCAN", "starting_structure": "a calculated one from the Alexandria database"}, "values": {"largest_r_pm_per_V": 32.9, "largest_n3r_pm_per_V": 206, "largest_n3r_over_the_permittivity_along_the_field_pm_per_V": 31.8, "of_the_largest_r": {"light_polarised": "at θ = 67° from z and φ = −78° from x", "field": "at θ = 85° from z and φ = −87° from x", "electrons_part_pm_per_V": 18.4, "ions_part_pm_per_V": 14.5, "clamped_permittivity_along_the_field": 6.93, "vibrations_that_give_most": [{"frequency_cm-1": 54, "part_pm_per_V": 10.2, "kinetic_energy": "63% on Ag, 24% on F and 12% on Pd"}]}, "of_the_largest_n3r_over_the_permittivity": {"light_polarised": "at θ = 67° from z and φ = −82° from x", "field": "at θ = 63° from z and φ = −74° from x", "refractive_index": 1.843, "r_pm_per_V": 29.7, "electrons_part_pm_per_V": 19.3, "ions_part_pm_per_V": 10.4, "clamped_permittivity_along_the_field": 5.86, "vibrations_that_give_most": [{"frequency_cm-1": 54, "part_pm_per_V": 7.49, "kinetic_energy": "63% on Ag, 24% on F and 12% on Pd"}, {"frequency_cm-1": 563, "part_pm_per_V": -2.34, "kinetic_energy": "84% on F and 16% on Pd"}]}, "r_pm_per_V": {"r22": -24.8, "r42": 14.9, "r12": -7.94, "r51": 6.92, "r11": 6.63, "r62": 6.21, "r23": 4.71, "r13": 3.9, "r52": 2.54, "r21": 1.9, "r31": -0.99, "r41": 0.96, "r33": -0.88, "r43": 0.85, "r63": 0.76, "r53": -0.64, "r32": -0.38, "r61": 0.38}, "electrons_parts_pm_per_V": {"r22": -11.9, "r42": 9.03, "r12": 0.54, "r51": 5.42, "r11": 6.49, "r62": 4.96}, "ions_parts_pm_per_V": {"r22": -12.9, "r42": 5.84, "r12": -8.48, "r51": 1.5, "r11": 0.14, "r62": 1.25}, "refractive_indices_for_light_polarised": {"at θ = 56° from z and φ = 165° from x": 1.6, "at θ = 44° from z and φ = 29° from x": 1.676, "at θ = 66° from z and φ = −88° from x": 1.847}}, "ground_state": {"method": "r²SCAN", "program": "dft", "energy_above_hull_meV_per_atom": 115, "magnetic_order": "none"}, "notes_on_the_results": {"notes": ["The electrons' response keeps r²SCAN's own gap, which is about 1.5 eV on its k-mesh, though a mesh can miss the band edges. The cell is clamped, as above its acoustic resonances, so the part that a piezoelectric strain adds is left out.", "The product n³r is largest for about the same light and field as r.", "The remaining notes are on the crystal's structure and ground state.", "The crystal's relaxation moved far from the starting structure."]}, "run_times": {"this_property": ["r²SCAN DFPT Raman tensors and χ⁽²⁾ with their ground state (9 atoms, 120 k-points, further k-points of its own for the field's response): 2.0 min on 16 vCPUs (Intel Xeon).", "r²SCAN DFPT Γ-point phonons, permittivity and Born charges with their ground state (9 atoms, 196 k-points, further k-points of its own for the field's response): 58 s on 16 vCPUs (Intel Xeon).", "Together these used 48 vCPU-minutes."]}}